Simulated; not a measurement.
{"formula": "NaTlCdCl6", "space_group": "P-31c", "property": "band gap", "method": {"name": "HSE06, without phonons or spin–orbit coupling, but for the values that name the coupling", "program": "dft", "known_error": "In our tests on 31 oxides and halides of Zn, Cd, Ga, In, Ge, Sn or Sb, HSE06's gap was nearly always narrower than the measured one, by 0.55 eV on average."}, "notes": ["HSE06's band edges were sought on its k-mesh, at points where the ground state's bands lie at or near their edges, and where its own levels pointed to a narrower gap. So a place that symmetry doesn't fix is usually taken from those bands, and is only rough.", "The change that spin–orbit coupling makes to the gap is from HSE06 made self-consistent with it.", "Coordinates of k are in the reciprocal axes of the conventional cell."], "values": {"band_gap_eV": 3.59, "gap_type": "indirect", "valence_top_at": "near k = (0.67, −0.33, 0.29)", "conduction_bottom_at": "Γ", "least_direct_gap_eV": 3.63, "least_direct_gap_at": "Γ", "band_gap_with_spin_orbit_eV": 3.6, "gap_type_with_spin_orbit": "indirect, but nearly direct", "least_direct_gap_with_spin_orbit_eV": 3.61}, "structure": {"cell": {"a": 6.64, "c": 12.101}, "sites": [["Na", "2b", 0, 0, 0], ["Tl", "2c", "1/3", "2/3", 0.25], ["Cd", "2d", "2/3", "1/3", 0.25], ["Cl", "12i", 0.0025, 0.3528, 0.1278]], "relaxed_in": "r²SCAN+rVV10", "starting_structure": "a calculated one from the Alexandria database"}, "ground_state": {"method": "r²SCAN+rVV10", "program": "dft", "energy_above_hull_meV_per_atom": 0, "band_gap_eV": 2.8, "band_gap_with_spin_orbit_eV": 2.81, "magnetic_order": "none"}, "run_times": {"this_property": ["HSE06 single point with band energies, 2 runs (18 atoms): 12 s (12 k-points, bands at 2 k-points) and 63 s (32 k-points, bands at 4 k-points) on 16 vCPUs.", "HSE06+SOC single point with band energies (18 atoms, 12 k-points, bands at 2 k-points): 61 s on 32 vCPUs (AMD EPYC).", "Together these used 53 vCPU-minutes."]}}